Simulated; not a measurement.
{"formula": "BeAl2O4", "space_group": "Pnma", "property": "relaxed structure and ground state", "method": {"name": "r²SCANh", "program": "dft", "in_general": "The crystal is relaxed with density functional theory in a plane-wave PAW code, using r²SCANh, a hybrid of r²SCAN with a tenth of exact exchange, with spin. DFT starts from a learned potential's guess (PET-MAD or PET-OMat) where that lies near the starting structure, and from the starting structure too where the guess goes far. A few collinear magnetic orders are tried wherever a moment survives, and the relaxation keeps the starting symmetry unless such an order lowers it. All this is at 0 K, for perfectly ordered crystals, without zero-point energy, spin–orbit coupling, a Hubbard U or long-range dispersion forces. Here r²SCAN relaxes each crystal first and searches its magnetic orders. r²SCANh then relaxes it again on a coarser k-mesh, and its energy is corrected to the usual mesh by the change that r²SCAN shows between the two. That leaves an error of about 2 meV per atom in an insulator, and up to 20 in a metal. Where both functionals give a crystal no moments and a gap of over 0.15 eV, and r²SCAN shows that the coarser mesh displaces its structure, that is corrected in the same way."}, "values": {"volume_Å3_per_atom": 8.06, "density_g_per_cm3": 3.74, "formation_energy_eV_per_atom": -3.264, "band_gap_eV": 8.38, "least_direct_gap_eV": 8.38, "magnetic_order": "none"}, "structure": {"cell": {"a": 9.376, "b": 5.458, "c": 4.41}, "sites": [["Be", "4c", 0.0925, 0.25, 0.4327], ["Al", "4a", 0, 0, 0], ["Al", "4c", 0.2725, 0.25, 0.9948], ["O", "4c", 0.0902, 0.25, 0.7867], ["O", "4c", 0.4332, 0.25, 0.2411], ["O", "8d", 0.1633, 0.0156, 0.2566]], "relaxed_in": "r²SCANh", "starting_structure": "a measured one from the Crystallography Open Database", "before_relaxation": {"space_group": "Pnma", "cell": {"a": 9.396, "b": 5.471, "c": 4.424}, "sites": [["Be", "4c", 0.0929, 0.25, 0.4333], ["Al", "4a", 0, 0, 0], ["Al", "4c", 0.2731, 0.25, 0.9949], ["O", "4c", 0.0901, 0.25, 0.7874], ["O", "4c", 0.433, 0.25, 0.2422], ["O", "8d", 0.1631, 0.0154, 0.2568]]}}, "measured": ["Measured at 298 K: a = 9.396 Å, b = 5.471 Å and c = 4.424 Å (Hazen and Finger, Physics and Chemistry of Minerals, 1987; COD 9005861). The relaxed volume is 0.8% smaller. In the measured cell, the relaxed fractional coordinates put every atom within 0.01 Å of its measured place."], "notes_on_the_results": {"notes": ["Relaxed BeAl₂O₄: space group Pnma, 28 atoms in the primitive cell, 8.06 Å³ per atom, 3.74 g/cm³", "Neighbours: Be has 4 O (1 at 1.56, 2 at 1.64 and 1 at 1.68 Å) [BeO₄ tetrahedron, angles 98 to 119°]. Al1 has 6 O (2 at 1.86, 2 at 1.89 and 2 at 1.91 Å) [AlO₆ octahedron, angles 83 to 97°]. Al2 has 6 O at 1.86 to 2.00 Å [AlO₆ octahedron, angles 79 to 100°]. O1 has 1 Be at 1.56 Å and 3 Al (2 at 1.86 and 1 at 1.94 Å). O2 has 1 Be at 1.68 Å and 3 Al (1 at 1.86 and 2 at 1.89 Å). O3 has 1 Be at 1.64 Å and 3 Al (1 at 1.89, 1 at 1.91 and 1 at 2.00 Å). The shortest Be–Al distance is 2.50 Å, Al–Al 2.73 Å and Be–Be 3.29 Å.", "Formation energy: −3.264 eV per atom, from hcp Be (space group P6_3/mmc), fcc Al (space group Fm-3m) and O₂ molecules.", "Magnetism: no moments.", "r²SCAN had relaxed the crystal to 8.13 Å³ per atom.", "Band gap (r²SCANh): 8.38 eV, direct, at Γ. On this structure r²SCAN's gap is 7.45 eV, and direct."]}, "run_times": {"this_calculation": ["r²SCAN single point, 2 runs (28 atoms): 4 s (18 k-points) and 46 s (48 k-points, spin-polarised) on 4 vCPUs (Intel Xeon).", "r²SCAN single point, 2 runs (28 atoms, 180 k-points): 14 s each on 16 vCPUs (Intel Xeon).", "r²SCAN relaxation (28 atoms, 48 k-points, 4 steps): 27 s on 16 vCPUs (Intel Xeon).", "r²SCANh relaxation (28 atoms, 18 k-points, 4 steps): 71 s on 16 vCPUs (Intel Xeon).", "r²SCAN single point with band energies (28 atoms, 48 k-points, bands at 86 k-points): 11 s on 16 vCPUs (Intel Xeon).", "r²SCAN single point with band energies (28 atoms, 48 k-points, bands at 4 k-points): 8 s on 4 vCPUs (Intel Xeon).", "r²SCANh single point (28 atoms, 30 k-points): 42 s on 16 vCPUs (Intel Xeon).", "Together these used 52 vCPU-minutes."]}}